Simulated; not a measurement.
{"series": "Capture at the (+2/+1) level of Tc on a cation's site, in several hosts", "what_changes": "the host", "about": "These values are gathered from the members' own records, and the series may have further members that aren't given here. A pair of members is compared in the methods that have both. The methods disagree on it if two put it in opposite orders, each by more than any stated margin, and it's otherwise too close to tell if one is within that margin. Signs are counted likewise. A percentage is null where the mean size is within the margin. Agreement between methods doesn't show that they're right.", "quantities": [{"quantity": "the level above the valence band, in eV", "methods_and_checks": ["DFT, in supercells of 120 to 224 sites, with the screened hybrid HSE06, r²SCAN with 1/ε∞ of exact exchange (DD-r²SCAN), the middle-range hybrid HISS and plain r²SCAN. Each has its own band edges and its own curves, along the line between the two charges' minima. A small v is a vacancy. HSE06's levels passed their lab check, missing 55 measured ones, mostly in Si, Ge and GaN, by 0.13 eV on average (10% of the gap), while HISS's and r²SCAN's failed it. HSE06's differences within a host missed by 0.14 eV, nearly their own mean size, its only three in oxides were about 0.4 eV too shallow, and no gate oxide or silicon nitride was checked."], "members": [{"member": "Tc_In in zinc-blende InP", "note": "It's outside the gap in r²SCAN.", "HSE06": 0.03, "HISS": 0.06, "r²SCAN": -0.03}, {"member": "Tc_Sn in rutile SnO₂", "HSE06": 0.85, "DD-r²SCAN": 1.12, "HISS": 1.0, "r²SCAN": 0.32}, {"member": "Tc_Ga in crystalline InGaZnO₄, with Ga and Zn ordered in rows", "note": "Its own record has further notes.", "HSE06": 2.08, "DD-r²SCAN": 2.43, "HISS": 2.34, "r²SCAN": 1.3}, {"member": "Tc_Ga in wurtzite GaN", "HSE06": 1.51, "DD-r²SCAN": 1.8, "HISS": 1.68}, {"member": "Tc_Ti in tetragonal SrTiO₃", "note": "Its own record has further notes.", "HSE06": 1.45, "DD-r²SCAN": 1.54, "HISS": 1.56, "r²SCAN": 1.03}, {"member": "Tc_Ti in rutile TiO₂", "note": "Its own record has further notes.", "HSE06": 1.41, "DD-r²SCAN": 1.38, "HISS": 1.51, "r²SCAN": 0.92}, {"member": "Tc_Ge in rutile GeO₂", "HSE06": 0.57, "DD-r²SCAN": 0.87, "HISS": 0.73, "r²SCAN": 0.05}, {"member": "Tc_Ga in β-Ga₂O₃", "note": "It lies on site 2 of Ga's 2 kinds (6 O at a mean 2.00 Å in the crystal).", "HSE06": 0.86, "DD-r²SCAN": 1.22, "r²SCAN": 0.31}, {"member": "Tc_Zr in monoclinic ZrO₂", "HSE06": 1.21, "DD-r²SCAN": 1.39, "HISS": 1.33, "r²SCAN": 0.73}, {"member": "Tc_Al in wurtzite AlN", "HSE06": 1.86, "DD-r²SCAN": 2.38, "HISS": 2.13, "r²SCAN": 1.51}, {"member": "Tc_Hf in monoclinic HfO₂", "HSE06": 1.03, "HISS": 1.15, "r²SCAN": 0.56}, {"member": "Tc_Si in β-Si₃N₄", "note": "It's outside the gap in r²SCAN.", "HSE06": 0.24, "DD-r²SCAN": 0.55}, {"member": "Tc_Mg in rock-salt MgO", "note": "Its own record has further notes.", "HSE06": 2.93, "DD-r²SCAN": 4.0, "HISS": 3.39, "r²SCAN": 2.34}, {"member": "Tc_Si in α-quartz SiO₂", "note": "Its own record has further notes.", "HSE06": 0.68, "DD-r²SCAN": 1.69, "HISS": 0.93, "r²SCAN": 0.11}, {"member": "Tc_Al in α-Al₂O₃", "HISS": 1.28, "r²SCAN": 0.51}]}, {"quantity": "the mean of the two charges' relaxation energies, in eV", "methods_and_checks": ["DFT, in supercells of 120 to 224 sites, with the screened hybrid HSE06, r²SCAN with 1/ε∞ of exact exchange (DD-r²SCAN), the middle-range hybrid HISS and plain r²SCAN. Each has its own band edges and its own curves, along the line between the two charges' minima. A small v is a vacancy. These missed their lab check: 20 in HSE06, mostly in GaN, were too large by 0.17 eV on average (53% of their mean), as an offset and not a factor, though changes within a host were good to 28%."], "members": [{"member": "Tc_In in zinc-blende InP", "HSE06": 0.11, "r²SCAN": 0.09}, {"member": "Tc_Sn in rutile SnO₂", "HSE06": 0.78, "DD-r²SCAN": 0.83, "r²SCAN": 0.66}, {"member": "Tc_Ga in crystalline InGaZnO₄, with Ga and Zn ordered in rows", "note": "Its own record has further notes. HSE06's and r²SCAN's rest on an extended curve.", "DD-r²SCAN": 1.44, "HISS": 1.52, "r²SCAN": 1.14}, {"member": "Tc_Ga in wurtzite GaN", "HISS": 0.6}, {"member": "Tc_Ti in tetragonal SrTiO₃", "note": "Its own record has further notes.", "HSE06": 0.92, "DD-r²SCAN": 0.92, "HISS": 1.03, "r²SCAN": 0.76}, {"member": "Tc_Ti in rutile TiO₂", "note": "Its own record has further notes.", "HSE06": 0.92, "DD-r²SCAN": 0.88}, {"member": "Tc_Ge in rutile GeO₂", "HSE06": 0.78, "DD-r²SCAN": 0.84, "r²SCAN": 0.67}, {"member": "Tc_Ga in β-Ga₂O₃", "note": "It lies on site 2 of Ga's 2 kinds (6 O at a mean 2.00 Å in the crystal). r²SCAN's rests on an extended curve.", "HSE06": 0.95, "DD-r²SCAN": 1.02, "HISS": 1.08, "r²SCAN": 0.8}, {"member": "Tc_Zr in monoclinic ZrO₂", "DD-r²SCAN": 1.0, "r²SCAN": 0.83}, {"member": "Tc_Al in wurtzite AlN", "DD-r²SCAN": 0.73, "HISS": 0.76, "r²SCAN": 0.66}, {"member": "Tc_Hf in monoclinic HfO₂", "HSE06": 0.95, "DD-r²SCAN": 0.99, "HISS": 1.06, "r²SCAN": 0.82}, {"member": "Tc_Si in β-Si₃N₄", "note": "r²SCAN's rests on an extended curve.", "DD-r²SCAN": 0.73, "HISS": 0.77, "r²SCAN": 0.6}, {"member": "Tc_Mg in rock-salt MgO", "note": "Its own record has further notes.", "HSE06": 1.18, "DD-r²SCAN": 1.26, "HISS": 1.26, "r²SCAN": 1.13}, {"member": "Tc_Si in α-quartz SiO₂", "note": "Its own record has further notes. r²SCAN's rests on an extended curve.", "HSE06": 1.16, "DD-r²SCAN": 1.29}, {"member": "Tc_Al in α-Al₂O₃", "HSE06": 1.12, "DD-r²SCAN": 1.22, "HISS": 1.23}]}, {"quantity": "the classical barrier to capturing an electron, in eV, where the level is in the gap and the curves give one under 2.5", "methods_and_checks": ["DFT, in supercells of 120 to 224 sites, with the screened hybrid HSE06, r²SCAN with 1/ε∞ of exact exchange (DD-r²SCAN), the middle-range hybrid HISS and plain r²SCAN. Each has its own band edges and its own curves, along the line between the two charges' minima. A small v is a vacancy. These missed their lab check: half of 16 in HSE06 were 0.12 to 2.3 eV where the measured activation energy is under 0.09, so a high one doesn't show that the real capture is slow."], "members": [{"member": "Tc_In in zinc-blende InP", "note": "HSE06's is over 2.5."}, {"member": "Tc_Sn in rutile SnO₂"}, {"member": "Tc_Ga in crystalline InGaZnO₄, with Ga and Zn ordered in rows", "note": "Its own record has further notes. HSE06's, DD-r²SCAN's, HISS's and r²SCAN's rest on an extended curve.", "HSE06": 0.04, "DD-r²SCAN": 0.01, "HISS": 0.0}, {"member": "Tc_Ga in wurtzite GaN", "note": "HSE06's, HISS's and r²SCAN's rest on an extended curve."}, {"member": "Tc_Ti in tetragonal SrTiO₃", "note": "Its own record has further notes. HSE06's, DD-r²SCAN's, HISS's and r²SCAN's rest on an extended curve.", "r²SCAN": 0.08}, {"member": "Tc_Ti in rutile TiO₂", "note": "Its own record has further notes. HSE06's, DD-r²SCAN's, HISS's and r²SCAN's rest on an extended curve."}, {"member": "Tc_Ge in rutile GeO₂", "note": "HSE06's rests on an extended curve."}, {"member": "Tc_Ga in β-Ga₂O₃", "note": "It lies on site 2 of Ga's 2 kinds (6 O at a mean 2.00 Å in the crystal)."}, {"member": "Tc_Zr in monoclinic ZrO₂", "note": "HSE06's rests on an extended curve."}, {"member": "Tc_Al in wurtzite AlN", "note": "HSE06's is over 2.5."}, {"member": "Tc_Hf in monoclinic HfO₂", "note": "HSE06's is over 2.5."}, {"member": "Tc_Si in β-Si₃N₄", "note": "HSE06's is over 2.5."}, {"member": "Tc_Mg in rock-salt MgO", "note": "Its own record has further notes. HSE06's, DD-r²SCAN's, HISS's and r²SCAN's rest on an extended curve."}, {"member": "Tc_Si in α-quartz SiO₂", "note": "Its own record has further notes. HSE06's is over 2.5."}, {"member": "Tc_Al in α-Al₂O₃", "note": "HSE06's is over 2.5."}]}, {"quantity": "the classical barrier to capturing a hole, in eV, where the level is in the gap and the curves give one under 2.5", "methods_and_checks": ["DFT, in supercells of 120 to 224 sites, with the screened hybrid HSE06, r²SCAN with 1/ε∞ of exact exchange (DD-r²SCAN), the middle-range hybrid HISS and plain r²SCAN. Each has its own band edges and its own curves, along the line between the two charges' minima. A small v is a vacancy. These missed their lab check: half of 16 in HSE06 were 0.12 to 2.3 eV where the measured activation energy is under 0.09, so a high one doesn't show that the real capture is slow."], "members": [{"member": "Tc_In in zinc-blende InP", "HSE06": 0.01, "DD-r²SCAN": 0.0, "HISS": 0.01}, {"member": "Tc_Sn in rutile SnO₂", "HSE06": 0.0, "DD-r²SCAN": 0.03, "HISS": 0.0, "r²SCAN": 0.04}, {"member": "Tc_Ga in crystalline InGaZnO₄, with Ga and Zn ordered in rows", "note": "Its own record has further notes. r²SCAN's rests on an extended curve.", "r²SCAN": 0.01}, {"member": "Tc_Ga in wurtzite GaN"}, {"member": "Tc_Ti in tetragonal SrTiO₃", "note": "Its own record has further notes. HSE06's, DD-r²SCAN's, HISS's and r²SCAN's rest on an extended curve.", "HSE06": 0.09, "HISS": 0.08, "r²SCAN": 0.02}, {"member": "Tc_Ti in rutile TiO₂", "note": "Its own record has further notes. r²SCAN's rests on an extended curve.", "HSE06": 0.09, "HISS": 0.07, "r²SCAN": 0.02}, {"member": "Tc_Ge in rutile GeO₂", "HSE06": 0.01, "DD-r²SCAN": 0.0, "HISS": 0.01}, {"member": "Tc_Ga in β-Ga₂O₃", "note": "It lies on site 2 of Ga's 2 kinds (6 O at a mean 2.00 Å in the crystal). DD-r²SCAN's and HISS's rest on an extended curve.", "HSE06": 0.0, "DD-r²SCAN": 0.02, "HISS": 0.0, "r²SCAN": 0.07}, {"member": "Tc_Zr in monoclinic ZrO₂", "HSE06": 0.02, "DD-r²SCAN": 0.06, "HISS": 0.02, "r²SCAN": 0.0}, {"member": "Tc_Al in wurtzite AlN"}, {"member": "Tc_Hf in monoclinic HfO₂", "HSE06": 0.0, "DD-r²SCAN": 0.03, "HISS": 0.01, "r²SCAN": 0.02}, {"member": "Tc_Si in β-Si₃N₄", "HSE06": 0.08, "DD-r²SCAN": 0.01, "HISS": 0.06}, {"member": "Tc_Mg in rock-salt MgO", "note": "Its own record has further notes."}, {"member": "Tc_Si in α-quartz SiO₂", "note": "Its own record has further notes.", "HSE06": 0.05, "DD-r²SCAN": 0.06, "HISS": 0.02}, {"member": "Tc_Al in α-Al₂O₃", "HSE06": 0.0, "DD-r²SCAN": 0.07, "HISS": 0.0, "r²SCAN": 0.05}]}]}